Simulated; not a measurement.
{"series": "Capture at the levels of v_C–v_Si in 4H-SiC", "what_changes": "the charge", "about": "These values are gathered from the members' own records, and the series may have further members that aren't given here. A pair of members is compared in the methods that have both. The methods disagree on it if two put it in opposite orders, each by more than any stated margin, and it's otherwise too close to tell if one is within that margin. Signs are counted likewise. A percentage is null where the mean size is within the margin. Agreement between methods doesn't show that they're right.", "quantities": [{"quantity": "the level above the valence band, in eV", "methods_and_checks": ["DFT, in supercells of 120 to 224 sites, with the screened hybrid HSE06, r²SCAN with 1/ε∞ of exact exchange (DD-r²SCAN), the middle-range hybrid HISS and plain r²SCAN. Each has its own band edges and its own curves, along the line between the two charges' minima. A small v is a vacancy. HSE06's levels passed their lab check, missing 55 measured ones, mostly in Si, Ge and GaN, by 0.13 eV on average (10% of the gap), while HISS's and r²SCAN's failed it. HSE06's differences within a host missed by 0.14 eV, nearly their own mean size, its only three in oxides were about 0.4 eV too shallow, and no gate oxide or silicon nitride was checked."], "members": [{"member": "(+1/0)", "note": "It lies on the hexagonal site of Si and the quasi-cubic site of C. Its own record has further notes.", "HSE06": 1.04, "DD-r²SCAN": 1.25, "HISS": 1.54, "r²SCAN": 0.63}, {"member": "(0/-1)", "note": "It lies on the hexagonal site of Si and the quasi-cubic site of C. Its own record has further notes.", "DD-r²SCAN": 2.16, "HISS": 2.34, "r²SCAN": 1.62}, {"member": "(-1/-2)", "note": "It lies on the quasi-cubic site of C and the quasi-cubic site of Si. Its own record has further notes.", "HSE06": 2.35, "DD-r²SCAN": 2.54, "HISS": 2.74, "r²SCAN": 1.99}, {"member": "(-2/-3)", "note": "It lies on the hexagonal site of C and the quasi-cubic site of Si. It's outside the gap in r²SCAN.", "HSE06": 3.06, "DD-r²SCAN": 3.16, "HISS": 3.39, "r²SCAN": 2.65}]}, {"quantity": "the mean of the two charges' relaxation energies, in eV", "methods_and_checks": ["DFT, in supercells of 120 to 224 sites, with the screened hybrid HSE06, r²SCAN with 1/ε∞ of exact exchange (DD-r²SCAN), the middle-range hybrid HISS and plain r²SCAN. Each has its own band edges and its own curves, along the line between the two charges' minima. A small v is a vacancy. These missed their lab check: 20 in HSE06, mostly in GaN, were too large by 0.17 eV on average (53% of their mean), as an offset and not a factor, though changes within a host were good to 28%."], "members": [{"member": "(+1/0)", "note": "It lies on the hexagonal site of Si and the quasi-cubic site of C. Its own record has further notes.", "HSE06": 0.27, "DD-r²SCAN": 0.27, "HISS": 0.29, "r²SCAN": 0.24}, {"member": "(0/-1)", "note": "It lies on the hexagonal site of Si and the quasi-cubic site of C. Its own record has further notes.", "HSE06": 0.34, "DD-r²SCAN": 0.36, "HISS": 0.41, "r²SCAN": 0.3}, {"member": "(-1/-2)", "note": "It lies on the quasi-cubic site of C and the quasi-cubic site of Si. Its own record has further notes.", "HSE06": 0.34, "DD-r²SCAN": 0.37, "HISS": 0.44, "r²SCAN": 0.27}, {"member": "(-2/-3)", "note": "It lies on the hexagonal site of C and the quasi-cubic site of Si.", "HSE06": 0.48, "DD-r²SCAN": 0.5, "HISS": 0.55, "r²SCAN": 0.43}], "agreement": {"margin": 0.03, "all methods": {"on_each_member's_sign": {"agree": 4, "disagree": 0}, "on_each_pair's_order": {"agree": 4, "disagree": 0}}, "DD-r²SCAN against HSE06": {"on_each_member's_sign": {"agree": 4, "disagree": 0}, "on_each_pair's_order": {"agree": 5, "disagree": 0}, "mean_difference": 0.0175, "mean_absolute_difference_as_percent_of_the_mean_size": 4.9, "mean_absolute_difference_in_changes_between_members_as_percent_of_their_mean_size": 14.3}, "HISS against HSE06": {"on_each_member's_sign": {"agree": 4, "disagree": 0}, "on_each_pair's_order": {"agree": 5, "disagree": 0}, "mean_difference": 0.065, "mean_absolute_difference_as_percent_of_the_mean_size": 18.2, "mean_absolute_difference_in_changes_between_members_as_percent_of_their_mean_size": 38.1}, "r²SCAN against HSE06": {"on_each_member's_sign": {"agree": 4, "disagree": 0}, "on_each_pair's_order": {"agree": 4, "disagree": 0}, "mean_difference": -0.0475, "mean_absolute_difference_as_percent_of_the_mean_size": 13.3, "mean_absolute_difference_in_changes_between_members_as_percent_of_their_mean_size": 20.6}}}, {"quantity": "the classical barrier to capturing an electron, in eV, where the level is in the gap and the curves give one under 2.5", "methods_and_checks": ["DFT, in supercells of 120 to 224 sites, with the screened hybrid HSE06, r²SCAN with 1/ε∞ of exact exchange (DD-r²SCAN), the middle-range hybrid HISS and plain r²SCAN. Each has its own band edges and its own curves, along the line between the two charges' minima. A small v is a vacancy. These missed their lab check: half of 16 in HSE06 were 0.12 to 2.3 eV where the measured activation energy is under 0.09, so a high one doesn't show that the real capture is slow."], "members": [{"member": "(+1/0)", "note": "It lies on the hexagonal site of Si and the quasi-cubic site of C. Its own record has further notes. HSE06's is over 2.5."}, {"member": "(0/-1)", "note": "It lies on the hexagonal site of Si and the quasi-cubic site of C. Its own record has further notes. HSE06's, DD-r²SCAN's, HISS's and r²SCAN's rest on an extended curve."}, {"member": "(-1/-2)", "note": "It lies on the quasi-cubic site of C and the quasi-cubic site of Si. Its own record has further notes.", "r²SCAN": 0.08}, {"member": "(-2/-3)", "note": "It lies on the hexagonal site of C and the quasi-cubic site of Si.", "HSE06": 0.09, "DD-r²SCAN": 0.01, "HISS": 0.03}]}, {"quantity": "the classical barrier to capturing a hole, in eV, where the level is in the gap and the curves give one under 2.5", "methods_and_checks": ["DFT, in supercells of 120 to 224 sites, with the screened hybrid HSE06, r²SCAN with 1/ε∞ of exact exchange (DD-r²SCAN), the middle-range hybrid HISS and plain r²SCAN. Each has its own band edges and its own curves, along the line between the two charges' minima. A small v is a vacancy. These missed their lab check: half of 16 in HSE06 were 0.12 to 2.3 eV where the measured activation energy is under 0.09, so a high one doesn't show that the real capture is slow."], "members": [{"member": "(+1/0)", "note": "It lies on the hexagonal site of Si and the quasi-cubic site of C. Its own record has further notes."}, {"member": "(0/-1)", "note": "It lies on the hexagonal site of Si and the quasi-cubic site of C. Its own record has further notes. HSE06's is over 2.5."}, {"member": "(-1/-2)", "note": "It lies on the quasi-cubic site of C and the quasi-cubic site of Si. Its own record has further notes. HSE06's is over 2.5."}, {"member": "(-2/-3)", "note": "It lies on the hexagonal site of C and the quasi-cubic site of Si. HSE06's is over 2.5."}]}]}